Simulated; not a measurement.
{"formula": "SiC", "space_group": "R3m", "property": "surface energy and band edges", "of": {"face": "(0 1 -1 2)", "terminations": ["SiC (out of Si4C4), with half a plane of Si4C4 at 0.89 Å, Si3C3 (out of Si4C4) at 1.51 Å, Si2C2 (out of Si3C3) at 2.03 Å and Si4C4 at 2.48 Å beneath it as cut", "SiC (out of Si3C3), with SiC (out of Si4C4) at 0.56 Å, half a plane of Si4C4 at 0.89 Å, Si4C4 at 1.47 Å, Si3C3 (out of Si4C4) at 2.07 Å and Si3C3 at 2.52 Å beneath it as cut"]}, "method": {"name": "r²SCAN on a slab, with HSE06 for the band edges that are marked so", "program": "dft", "known_error": "In our tests on ten faces, ionisation energies were on average 0.4 eV off in HSE06 and 0.8 in r²SCAN, and up to 1.1 and 1.7 too low (MgO), and seven faces' affinities 0.3 and 0.4 eV off on average, and up to 0.9 and 1.2; the surface energy is untested."}, "notes": ["The band edges given are the crystal's own.", "Broken Si–C bonds may be left dangling, and a face that rebonds can have a far lower energy and other band edges.", "The surface stress is rough: in our test on one face of a metal, it went from 0.8 to 1.9 N/m with the mesh and the thickness.", "The cut isn't flat, but goes round some atoms.", "The cut breaks 13.6 Si–C (1.88 to 1.89 Å) bonds per nm², for the two new faces together.", "The slab's two sides differ, so its energy and stress are their means, and any pair of numbers is in the order of the terminations.", "The slab is bare and stoichiometric. A learned potential (PET-OMat) chose its cut and starting positions, from which r²SCAN relaxed it, with its middle held. A reconstruction may have been missed.", "The remaining notes are on the crystal's structure and ground state.", "The gap in r²SCAN is typically 20 to 30% too narrow, by our tests."], "caution": "Some of these results are doubtful; see the notes after them.", "structure": {"cell": {"a": 3.079, "c": 143.503}, "sites": [["Si", "3a", 0, 0, 0], ["Si", "3a", 0, 0, 0.0351], ["Si", "3a", 0, 0, 0.0877], ["Si", "3a", 0, 0, 0.1404], ["Si", "3a", 0, 0, 0.193], ["Si", "3a", 0, 0, 0.2456], ["Si", "3a", 0, 0, 0.2983], ["Si", "3a", 0, 0, 0.3509], ["Si", "3a", 0, 0, 0.4035], ["Si", "3a", 0, 0, 0.4386], ["Si", "3a", 0, 0, 0.5088], ["Si", "3a", 0, 0, 0.5439], ["Si", "3a", 0, 0, 0.614], ["Si", "3a", 0, 0, 0.6491], ["Si", "3a", 0, 0, 0.7193], ["Si", "3a", 0, 0, 0.7895], ["Si", "3a", 0, 0, 0.8246], ["Si", "3a", 0, 0, 0.8947], ["Si", "3a", 0, 0, 0.9298], ["C", "3a", 0, 0, 0.0132], ["C", "3a", 0, 0, 0.0483], ["C", "3a", 0, 0, 0.1009], ["C", "3a", 0, 0, 0.1535], ["C", "3a", 0, 0, 0.2062], ["C", "3a", 0, 0, 0.2588], ["C", "3a", 0, 0, 0.3115], ["C", "3a", 0, 0, 0.3641], ["C", "3a", 0, 0, 0.4167], ["C", "3a", 0, 0, 0.4518], ["C", "3a", 0, 0, 0.5219], ["C", "3a", 0, 0, 0.557], ["C", "3a", 0, 0, 0.6272], ["C", "3a", 0, 0, 0.6623], ["C", "3a", 0, 0, 0.7325], ["C", "3a", 0, 0, 0.8026], ["C", "3a", 0, 0, 0.8377], ["C", "3a", 0, 0, 0.9079], ["C", "3a", 0, 0, 0.943]], "relaxed_in": "r²SCAN", "starting_structure": "a calculated one from the Materials Project", "slab": {"atoms": 228, "thickness_A": 16.0, "surface_cell": {"a": 3.08, "b": 47.87, "gamma": 90.0}}}, "values": {"mean_surface_energy_J_per_m2": 3.74, "ionisation_energy_eV": [5.81, 6.14], "electron_affinity_eV": [3.6, 3.93], "ionisation_energy_hse06_eV": [6.1, 6.49], "electron_affinity_hse06_eV": [3.37, 3.76], "work_function_eV": [4.75, 5.08], "mean_tensile_surface_stress_averaged_over_directions_N_per_m": -0.8, "outer_atoms_move_out_from_slab_middle_A": [{"Si": -0.2, "C": -0.15}, {"Si": -0.19, "C": -0.15}]}, "measured": ["Measured on SiC (6H, P63mc): electron affinity 3.45 eV.", "Measured on SiC (4H, P63mc): electron affinity 3.7 eV (approximate).", "Measured on SiC (4H, P63mc): electron affinity 3.1 eV.", "Measured on SiC (phase not stated): electron affinity 4 eV.", "Measured on SiC (4H, P63mc): electron affinity 3.7 eV.", "Measured on SiC (phase not stated): ionisation energy 6.46 eV (p-type; sum of electron affinity and band gap).", "Measured on SiC (phase not stated): ionisation energy 6.5 eV (approximate value).", "Measured on SiC (cubic, F-43m): ionisation energy 7 eV (photoemission threshold).", "Measured on SiC (phase not stated): mean surface energy 2.8 J/m² (ceramic).", "Measured on SiC (hexagonal, P63mc): mean surface energy 3 J/m².", "Measured on SiC (4H, P63mc): work function 4.5 eV.", "Measured on SiC (phase not stated): work function 3.5 eV (thermionic emission).", "Measured on SiC (phase not stated): work function 4.4 eV.", "Measured on SiC (alpha, P63mc): work function 4.6 eV (300 K).", "Measured on SiC (phase not stated): work function 3.5 eV (apparent (Richardson) work function, thermionic emission)."], "ground_state": {"method": "r²SCAN", "program": "dft", "energy_above_hull_meV_per_atom": 0, "magnetic_order": "none"}, "notes_on_the_results": {"notes": ["The slab has no gap, because its faces have states of their own or charge passes between them. Moments or a larger reconstruction could open a gap and lower the energy.", "HSE06 was run on a mesh that is coarse for a slab with no gap, so its band edges are less sure.", "Another cut of this face gives 3.87 J/m², as the mean of its two sides."]}, "run_times": {"this_property": ["The learned potential PET-OMat, first guess at the structure, which DFT may not use (38 atoms): 11 s on 4 vCPUs (Intel Xeon).", "The learned potential PET-OMat, screening and relaxations of candidate slabs, 7 runs: from 7 s (at most 128 atoms) to 4.9 min (at most 200 atoms, 9 faces) on 16 vCPUs, summing to 12 min.", "r²SCAN single point, 31 runs: from 23 s (76 atoms, 49 k-points, cell with vacuum) to 21 min (228 atoms, 36 k-points, cell with vacuum) on 16 vCPUs, summing to 3.5 h.", "r²SCAN single point, 4 runs (38 atoms): from 32 s (49 k-points) to 1.7 min (70 k-points) on 4 vCPUs (Intel Xeon), summing to 4.3 min.", "r²SCAN relaxation in a fixed cell, 15 runs (cell with vacuum): from 2.0 min (152 atoms, 6 k-points, 9 steps) to 12 min (228 atoms, 12 k-points, 7 steps) on 16 vCPUs, summing to 99 min.", "HSE06 single point with band energies (38 atoms, 64 k-points, bands at 1 k-point): 45 s on 16 vCPUs (Intel Xeon).", "r²SCAN single point with band energies, 2 runs (38 atoms, bands at 1 k-point): 20 s (49 k-points) and 23 s (64 k-points) on 4 vCPUs (Intel Xeon).", "HSE06 single point, 4 runs (152 atoms, 7 k-points, cell with vacuum): 11 to 25 min each on 16 vCPUs, summing to 79 min.", "HSE06 single point (152 atoms, 7 k-points, cell with vacuum): 7.4 min on 32 vCPUs (AMD EPYC).", "Together these used 112 vCPU-hours.", "These runs were for 6 cuts of its faces together."]}}